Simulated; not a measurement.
{"title": "A matched pair for the selective deposition of Ru: Ru(tmm)(CO)₃, with butanal as the inhibitor, on TiSi₂(001) and on SiO₂", "precursor": "Ru(tmm)(CO)₃ [tricarbonyl(trimethylenemethane)ruthenium]", "inhibitor": "butanal", "co-reactant": "H₂ [hydrogen]", "series": ["Selective deposition: Ru(tmm)(CO)₃ [tricarbonyl(trimethylenemethane)ruthenium], after butanal, on two surfaces. The first is each member in turn, and the second is amorphous SiO₂ with 4.1 OH per nm²", "Selective deposition: Ru(tmm)(CO)₃ [tricarbonyl(trimethylenemethane)ruthenium], after each inhibitor, on two surfaces. The first is bare C54-TiSi₂(001), and the second is amorphous SiO₂ with 4.1 OH per nm²"], "method": "Plane-wave PAW DFT, on periodic slabs. Learned potentials quenched any glass and proposed the poses and paths, and r²SCAN+rVV10 refined the lowest, so it gives the structures, bond lengths and charges. The other functionals' energies are single points on those structures, with hybrids only where the slab has a gap. A lower pose or path may exist, and only a few sorts of first reaction were searched. On a layer those were up to three sorts at what is left of the surface, and one attack on the inhibitor.", "known_errors": "Such calculations failed our test of whether they predict a measured selectivity. A kinetic rule, which we fixed beforehand, turned their energies into a call of growth on one surface, on the other, or with no selectivity. It was right for 22 of 50 published cases (44%), where always saying “no selectivity” is right for 25. Of the 25 selective cases it got 6 and had 3 backwards, and it called 9 of the other 25 selective. Where all the functionals agreed it was right for 19 of 38. On 24 further cases it got 11, as does that same guess. This tests the slabs, the energies and that rule together, and says nothing of any one energy's accuracy. The simpler comparisons of rates that are given here weren't tested themselves, and neither they nor the methods' agreement should be read as a forecast of whether or where a film grows. Each surface is one small, ideal patch, which is taken to stay as it is. A rate is that of the most reactive site that was found, however scarce, so a face with few such sites can seem as reactive as one with many. Steps, grain boundaries, dirt, later reactions, the precursor's decomposition in the gas and the growth of nuclei are left out, so a ratio of first steps' rates isn't a film's selectivity. This method's transition states missed our check against measurements: r²SCAN+rVV10 put 18 of 19, mostly of small molecules on silicon and metals, lower against the gas than experiments do, and was off by 0.38 eV on average (76% of their mean size, or 3.7 decades in a rate at 250 °C), and rev-vdW-DF2 by 0.30 eV (59%). A second check judged r²SCAN+rVV10's mean errors by pass marks that we fixed beforehand. Its measurements are mostly of small molecules, and its desorptions mostly of weakly bound ones, near 200 K. The 55 free-energy barriers to desorption from metals were 22% off, mostly too high, which passes, but is no better than guessing one value for all (rev-vdW-DF2 was 30% off, mostly too low, and misses). Without Au and Ag r²SCAN+rVV10's error is 32%, which would miss. The 31 on bare oxides and graphite were 18% off, which passes (rev-vdW-DF2 was 29% off, and misses). The 20 prefactors of desorption were 1.5 decades off, mostly too high, which only just passes, but is no better than guessing one value for all. The 16 free-energy barriers to a first reaction on metals were 26% off, mostly too low, which misses (rev-vdW-DF2 was 26% off, mostly too low, and misses). The 14 free-energy barriers to a layer's decomposition on metals were 51% off, mostly too high, which misses, and is no better than guessing one value for all (rev-vdW-DF2 was 50% off, and misses). The worst was four times too high, in a perfect layer that left its fragments no free site, and 3 more layers gave no value. The 10 chances that a precursor reacts at a collision were 4.2 decades off, too high in 8, which misses, and is no better than guessing one value for all (rev-vdW-DF2 was 4.0 decades off, too high in 8, and misses). About half of those references are our estimates from the dose that saturates a face, whereas the calculation is for its best site. The 12 chances that H₂ or CH₄ reacts at a collision with a metal were 1.6 decades off, too high in 12, which passes (rev-vdW-DF2 was 1.0 decades off, too high in 10, and passes). The 43 full layers' densities were 27% off, which misses. On metals the outcome was right for 42 of 43 molecules that react on heating, and 18 of 27 that leave whole, which misses. Another 5 of its slowest cases hadn't ended. No rate was checked for a precursor of Mo, Ru or Hf, on a native oxide, or for any precursor on a layer. The TiSi₂(001) slab isn't in its lowest form. The values here count from the slab as it was prepared, unless they say otherwise. We didn't test whether a state has taken a lower form. The SiO₂ slab isn't in its lowest form. The values here count from the slab as it was prepared, unless they say otherwise.", "definitions": "Energies are electronic ones, in eV, with no zero-point term. A binding energy, a top and a reaction energy count from the surface and the molecule apart, and are negative where they lie lower. A reaction's top is its highest saddle, or what stands in for one, and its products may lie higher still. Its barrier is that top above the whole molecule's bound state, as it's given. No barrier was searched between that state and the gas or a path's start, so the desorption barrier is taken as the binding's size. A reaction's values are those of the site where its path was followed, and its product may lie lower at another. A table of the fastest reaction's rates takes each method's own fastest at each temperature. But on a layer each reaction's way in from the gas was followed too, and gives the top where it's the harder step. A layer's loss counts from the intact layer, with any co-reactant apart. It's that of one of the better-held molecules, so a weaker one may go sooner, and the last ones later. A method that has no value for it is given r²SCAN+rVV10's in the fates. Those and the uptakes are a freshly dosed layer's, before any co-reactant. A star marks what is bound to the surface, and ·H a molecule or ligand that has taken up a hydrogen.", "rates": {"about": "Rates are by transition-state theory, from each named method's energies on r²SCAN+rVV10's structures, with a value for each temperature. The spread is the range of the methods' logarithms. rev-vdW-DF2 and optB88-vdW are close kin, so their agreement shows little. Gases are ideal, with their translation, rigid rotation, symmetry number and spin. Calculated vibrations are r²SCAN+rVV10's harmonic ones, of the whole molecule and of the surface's light atoms that it engages. A small imaginary one counts as real, and any under 50 cm⁻¹ is raised to that. Estimated vibrations come from a rule of ours, which turns a gas's rigid motions into soft vibrations and is fitted to calculated ones, so their prefactors are only typical ones. On 919 calculated states, most of them outside that fit, it misses the free energy's thermal part by 12% on average (about 13-fold in a rate at 280 °C), and by far more with bulky ligands, so it's shifted to match a like calculated state where there is one. For a bulky precursor that is bonded or reacting on an insulator's layer, that shift instead comes from fits of ours to how tightly its structure is held, made on about 4,000 calculated states. With each face left out in turn, they miss those states' thermal part by 5% on average (about threefold in a rate at 250 °C). They're less sure in the most crowded states, and at a top that is no saddle. On a conductor's layer the same fits are used, and are less sure, since they were made on insulators. They're corrected there by half of their mean miss on the clean face, for that precursor or else for others. Every site is taken to cover 0.2 nm², to match the calculated one, to ignore its neighbours and to trap each molecule that strikes it while it's empty. Desorption follows from that by detailed balance. “At once” marks a constant over kT/h, about 10¹³ s⁻¹, where this theory fails and no spread is given. A reaction's rate is how fast an unreacted site is converted for good, if that were its only reaction. A product can fall back until its by-product leaves, or until a further step uses it up, which is assumed to take a second. Only the time that a site spends unreacted is counted, so a rate can exceed that step's. An H atom that splits off an arriving molecule on a metal is assumed not to return. The rate includes the wait for a molecule, so it can't exceed the collisions, and methods that all reach that limit may still differ on the barrier. Tunnelling, other conformers and a weakly bound molecule's free gliding are left out, so the spread isn't the whole error. These are single steps on an ideal face, and not rates of growth.", "celsius": [150, 250, 350], "pressures_Pa": {"precursor": 10, "inhibitor": 100, "co-reactant": 100}}, "surfaces": {"TiSi₂(001)": {"is": "bare C54-TiSi₂(001)", "note": "This four-layer slab takes a slight (2×1) distortion, which is calculated and not a measured one.", "work_function_eV": {"r²SCAN+rVV10": 3.84}}, "SiO₂": {"is": "amorphous SiO₂ with 4.1 OH per nm²", "note": "This is one patch of 1.5 nm² of one glass, whose sites differ from each other and from other patches'. It has strained small rings, and hollows about 5 Å deep.", "its_form_here": "These are the values of another form of the surface, 0.02 eV below the prepared one in r²SCAN+rVV10, to which it relaxed once a molecule was taken off.", "slab's_band_edges_from_the_vacuum_eV": {"r²SCAN+rVV10": {"highest_filled": -7.92, "lowest_empty": -1.73}, "HSE06-D3(BJ)": {"highest_filled": -8.86, "lowest_empty": -1.55}}}}, "precursor_on_the_clean_surfaces": {"TiSi₂(001)": {"cell": "1.57 nm², 96 atoms before the gas, 3×3 k-points and 540 eV", "whole_molecule": {"held_by": "2 bonds between its O and the face's Ti, 4 bonds between its C and the face's Si, 1 bond between its Ru and the face's Si and 3 bonds between its C and the face's Ti", "shortest_distances_Å": {"its O to the face's Ti": 1.9, "its C to the face's Si": 1.9, "its Ru to the face's Si": 2.44}, "its_most_stretched_bond": "C–O, by 20%", "bader_charge_of_the_bound_molecule_e": -3.59, "binding_energy_eV": {"r²SCAN+rVV10": -2.98, "rev-vdW-DF2": -2.72, "optB88-vdW": -2.64, "spread": "0.34 eV (11%)"}, "vibrations": "calculated", "desorption": {"log10_rate_constant_per_second": {"r²SCAN+rVV10": [-14.8, -8.0, -3.4], "rev-vdW-DF2": [-11.7, -5.5, -1.3], "optB88-vdW": [-10.8, -4.7, -0.6], "spread": [4.0, 3.3, 2.8]}}}, "fastest_reaction_by_r²SCAN+rVV10_at_250_C": {"equation": "Ru(tmm)(CO)₃ → Ru(CO)₃* + tmm*", "doubts": ["Some of these results are doubtful; see the notes after them."], "sort": "scission of its Ru–tmm bond", "lengths_at_its_top_Å": {"Ru–C, parting": 2.78}, "bader_charge_of_the_gas's_atoms_at_its_end_e": -2.51, "reaction_energy_eV": {"r²SCAN+rVV10": -4.21, "rev-vdW-DF2": -3.87, "optB88-vdW": -3.89, "spread": "0.34 eV (8%)"}, "vibrations": "calculated and estimated", "notes_on_the_results": {"doubts": ["A constrained structure stands in for its transition state, so its rate is rough."]}}, "other_reactions": [{"equation": "Ru(tmm)(CO)₃ → Ru(tmm)(CO)₂* + CO*, with further changes of bonds", "doubts": ["Some of these results are doubtful; see the notes after them."], "r²SCAN+rVV10": {"reaction_energy_eV": -3.96}, "notes_on_the_results": {"doubts": ["Bonds other than its own changed too, and the energies include that.", "Its reaction energy is that of a lower form of the product, to which no way was calculated."]}}]}, "SiO₂": {"whole_molecule": {"held_by": "1 hydrogen bond between its O and the face's H", "shortest_distances_Å": {"its O to the face's H": 2.04}, "bader_charge_of_the_bound_molecule_e": 0.04, "binding_energy_eV": {"r²SCAN+rVV10": -0.86, "rev-vdW-DF2": -0.73, "optB88-vdW": -1.06, "HSE06-D3(BJ)": -0.93, "ωB97M-V": -0.89, "spread": "0.33 eV (38%)"}, "vibrations": "calculated", "desorption": {"log10_rate_constant_per_second": {"r²SCAN+rVV10": [8.8, 10.5, 11.6], "rev-vdW-DF2": [10.3, 11.7, 12.7], "optB88-vdW": [6.3, 8.5, 9.9], "HSE06-D3(BJ)": [7.9, 9.8, 11.0], "ωB97M-V": [8.4, 10.2, 11.4], "spread": [4.0, 3.2, 2.8]}}}, "fastest_reaction_by_r²SCAN+rVV10_at_250_C": {"equation": "O–H* + Ru(tmm)(CO)₃ → O–Ru(CO)₃(tmm·H)*", "doubts": ["Some of these results are doubtful; see the notes after them."], "sort": "addition of the face's O–H to its tmm ligand and its Ru", "lengths_at_its_top_Å": {"O–H, parting": 1.51, "H–C, forming": 1.3, "Ru–O, forming": 3.41}, "bader_charge_of_the_gas's_atoms_at_its_end_e": 0.73, "reaction_energy_eV": {"r²SCAN+rVV10": -1.23, "rev-vdW-DF2": -1.05, "optB88-vdW": -1.39, "HSE06-D3(BJ)": -1.19, "ωB97M-V": -1.33, "spread": "0.34 eV (28%)"}, "vibrations": "calculated", "notes_on_the_results": {"doubts": ["By r²SCAN+rVV10 at 250 °C its product mostly falls back, so its rate rests on the assumed further step, and would be higher if that is quicker.", "Its reaction energy is that of a lower form of the product, to which no way was calculated."]}}, "other_reactions": [{"equation": "Ru(tmm)(CO)₃ → Ru(tmm)(CO)₂* + CO", "doubts": ["Some of these results are doubtful; see the notes after them."], "r²SCAN+rVV10": {"reaction_energy_with_the_by_product_in_the_gas_eV": 0.93}, "notes_on_the_results": {"doubts": ["Its saddle is very loose, or another motion's."]}}]}}, "inhibitor_on_the_clean_surfaces": {"TiSi₂(001)": {"cell": "1.57 nm², 96 atoms before the gas, 3×3 k-points and 540 eV", "doubts": ["Some of these results are doubtful; see the notes after them."], "whole_molecule": {"held_by": "1 bond between its O and the face's Si, 1 bond between its C and the face's Si and 1 bond between its O and the face's Ti", "shortest_distances_Å": {"its O to the face's Si": 1.8, "its C to the face's Si": 1.97, "its O to the face's Ti": 2.22}, "its_most_stretched_bond": "C–O, by 21%", "bader_charge_of_the_bound_molecule_e": -1.54, "binding_energy_eV": {"r²SCAN+rVV10": -2.45, "rev-vdW-DF2": -2.27, "optB88-vdW": -2.32, "spread": "0.18 eV (7%)"}, "vibrations": "calculated", "desorption": {"log10_prefactor_per_second_at_250_C": 18.8, "log10_rate_constant_per_second": {"r²SCAN+rVV10": [-9.5, -4.0, -0.4], "rev-vdW-DF2": [-7.4, -2.3, 1.0], "optB88-vdW": [-7.9, -2.8, 0.7], "spread": [2.1, 1.7, 1.4]}}}, "fastest_reaction_by_r²SCAN+rVV10_at_250_C": {"equation": "butanal → C₄H₇O* + H*, by C–H scission", "doubts": ["Some of these results are doubtful; see the notes after them."], "sort": "scission of one of its C–H bonds", "lengths_at_its_top_Å": {"C–H, parting": 1.71}, "bader_charge_of_the_gas's_atoms_at_its_end_e": -2.44, "vibrations": "calculated", "log10_prefactor_per_second_at_250_C": 12.4, "notes_on_the_results": {"doubts": ["By r²SCAN+rVV10 at 250 °C its H could return within a second, so its rate holds only if that H is carried off.", "Its reaction energy is that of a lower form of the product, to which no way was calculated."]}}, "notes_on_the_results": {"doubts": ["The bound molecule has a bond far longer than in the gas (C–O, by 21%), so it's only loosely called whole."]}}, "SiO₂": {"whole_molecule": {"held_by": "2 hydrogen bonds between its O and the face's H", "shortest_distances_Å": {"its O to the face's H": 1.8}, "bader_charge_of_the_bound_molecule_e": 0.05, "binding_energy_eV": {"r²SCAN+rVV10": -1.19, "rev-vdW-DF2": -1.14, "optB88-vdW": -1.36, "HSE06-D3(BJ)": -1.23, "ωB97M-V": -1.19, "spread": "0.22 eV (18%)"}, "vibrations": "calculated", "desorption": {"log10_prefactor_per_second_at_250_C": 18.0, "log10_rate_constant_per_second": {"r²SCAN+rVV10": [5.1, 7.6, 9.2], "rev-vdW-DF2": [5.7, 8.1, 9.6], "optB88-vdW": [3.0, 5.9, 7.8], "HSE06-D3(BJ)": [4.6, 7.2, 8.9], "ωB97M-V": [5.1, 7.6, 9.2], "spread": [2.7, 2.2, 1.8]}}}, "fastest_reaction_by_r²SCAN+rVV10_at_250_C": {"equation": "O–H* + butanal → O–(butanal·H)*", "doubts": ["Some of these results are doubtful; see the notes after them."], "sort": "addition of the face's O–H across its C=O bond", "lengths_at_its_top_Å": {"O–H, parting": 1.63, "H–O, forming": 1.02, "C–O, forming": 2.07}, "bader_charge_of_the_gas's_atoms_at_its_end_e": -0.03, "vibrations": "calculated", "log10_prefactor_per_second_at_250_C": 12.4, "notes_on_the_results": {"doubts": ["By r²SCAN+rVV10 at 250 °C its product mostly falls back, so its rate rests on the assumed further step, and would be higher if that is quicker."]}}, "other_reactions": [{"equation": "butanal → C₄H₈O*, with new covalent bonds"}]}}, "inhibitor_layers": {"TiSi₂(001)": {"form": "a layer of C₄H₇O and H from butanal, held by O–Ti, C–Si and C–Ti bonds (butanal → C₄H₇O* + H*)", "molecules_in_the_cell": 6, "molecules_per_nm2": 3.8, "height_Å": 5.3, "bonds_to_the_face": {"C–Ti": {"for_each_molecule": 1.2, "mean_Å": 2.44}, "C–Si": {"for_each_molecule": 2.0, "mean_Å": 2.03}, "O–Ti": {"for_each_molecule": 1.0, "mean_Å": 1.96}, "O–Si": {"for_each_molecule": 0.3, "mean_Å": 1.72}}, "share_of_the_face_hidden_from_above": 0.89, "widest_opening_from_above_Å": 2.0, "widest_opening_with_one_missing_Å": 3.1, "energy_of_adding_the_first_eV": {"r²SCAN+rVV10": -2.01, "rev-vdW-DF2": -1.87, "optB88-vdW": -1.85, "spread": "0.16 eV (8%)"}, "loss_by_heat": {"equation": "C₄H₇O* → C₃H₇* + CO*", "doubts": ["Some of these results are doubtful; see the notes after them."], "reaction_energy_eV": {"r²SCAN+rVV10": 1.34, "rev-vdW-DF2": 1.3, "optB88-vdW": 1.23, "spread": "0.11 eV (8%)"}, "vibrations": "calculated and estimated", "log10_rate_of_crossing_its_top_per_molecule_per_second": {"r²SCAN+rVV10": [-4.6, -1.2, 1.2], "rev-vdW-DF2": [-3.6, -0.4, 1.9], "optB88-vdW": [-3.4, -0.2, 2.0], "spread": [1.2, 1.0, 0.8]}, "notes_on_the_results": {"doubts": ["By r²SCAN+rVV10 at 250 °C its product mostly falls back, so its rate of crossing is an upper limit on its decomposing by this path.", "In C₄H₇O* → C₃H₇* + CO* nothing was followed to the gas. Its products lie where the path ended, which may be far above their lowest places. So the molecule may decompose nearly as fast as it crosses that top."]}}}, "SiO₂": {"no_layer": "No layer was built, since by r²SCAN+rVV10 the whole molecule leaves within a second even at 100 °C, and no reaction that was found would leave a lasting product within an hour at 1 kPa and up to 400 °C."}}, "precursor_on_a_full_layer": {"TiSi₂(001)": {"note": "These take the layer as given, though r²SCAN+rVV10 doesn't show it to stay at 350 °C.", "cell": "1.57 nm², with 174 atoms in the slab and its layer, 2×2 k-points and a cutoff of 540 eV", "doubts": ["Some of these results are doubtful; see the notes after them."], "not_searched": ["The products of scission of its Ru–tmm bond didn't keep their bonds as DFT relaxed them.", "The products of scission of its Ru–CO bond didn't keep their bonds as DFT relaxed them."], "whole_molecule": {"held_by": "no bond or hydrogen bond, going by distances", "shortest_distances_Å": {"its H to an inhibitor's O": 2.26}, "height_of_its_Ru_above_the_undisturbed_layer's_highest_heavy_atom_Å": 0.5, "bader_charge_of_the_bound_molecule_e": -0.03, "binding_energy_eV": {"r²SCAN+rVV10": -0.66, "rev-vdW-DF2": -0.58, "optB88-vdW": -0.9, "spread": "0.32 eV (48%)"}, "vibrations": "estimated", "desorption": {"log10_prefactor_per_second_at_250_C": 17.6, "log10_rate_constant_per_second": {"r²SCAN+rVV10": [11.1, 12.3, "at once"], "rev-vdW-DF2": [12.0, "at once", "at once"], "optB88-vdW": [8.1, 10.0, 11.2], "spread": [3.9, null, null]}}}, "notes_on_the_results": {"doubts": ["The search moved inhibitors by up to 2.0 Å across the face, and the energies include that. No barrier to those moves was calculated, so the layer may block more than this shows."]}}}, "precursor_on_a_layer_with_one_molecule_missing": {"TiSi₂(001)": {"note": "These take the layer as given, though r²SCAN+rVV10 doesn't show it to stay at 350 °C.", "cell": "1.57 nm², with 161 atoms in the slab and its layer, 2×2 k-points and a cutoff of 540 eV", "doubts": ["Some of these results are doubtful; see the notes after them."], "not_searched": ["The products of scission of its Ru–tmm bond didn't keep their bonds as DFT relaxed them.", "The products of scission of its Ru–CO bond didn't keep their bonds as DFT relaxed them."], "whole_molecule": {"held_by": "no bond or hydrogen bond, going by distances", "shortest_distances_Å": {"its H to an inhibitor's O": 2.29}, "height_of_its_Ru_above_the_undisturbed_layer's_highest_heavy_atom_Å": 0.9, "bader_charge_of_the_bound_molecule_e": -0.03, "binding_energy_eV": {"r²SCAN+rVV10": -0.68, "rev-vdW-DF2": -0.59, "optB88-vdW": -0.88, "spread": "0.29 eV (43%)"}, "vibrations": "estimated", "desorption": {"log10_prefactor_per_second_at_250_C": 17.6, "log10_rate_constant_per_second": {"r²SCAN+rVV10": [9.5, 11.0, 12.1], "rev-vdW-DF2": [10.5, 11.9, 12.8], "optB88-vdW": [7.1, 9.1, 10.5], "spread": [3.4, 2.8, 2.3]}}}, "fastest_reaction_by_r²SCAN+rVV10_at_250_C": {"equation": "[C₄H₇O]* + Ru(tmm)(CO)₃ → [C₄H₇O]Ru(tmm)(CO)₂* + CO, where the inhibitor's group is in square brackets", "sort": "an attack at a lone pair of the inhibitor's O", "lengths_at_its_top_Å": {"Ru–C, parting": 2.73, "Ru–O, forming": 3.0}, "reaction_energy_with_the_by_product_in_the_gas_eV": {"r²SCAN+rVV10": 1.3, "rev-vdW-DF2": 1.4, "optB88-vdW": 1.11, "spread": "0.29 eV (22%)"}, "desorption_barrier_of_the_by_product_eV": {"r²SCAN+rVV10": 0.49, "rev-vdW-DF2": 0.38, "optB88-vdW": 0.41, "spread": "0.11 eV (22%)"}, "vibrations": "estimated", "log10_prefactor_per_second_at_250_C": 11.2}, "notes_on_the_results": {"doubts": ["The search moved inhibitors by up to 1.8 Å across the face, and the energies include that. No barrier to those moves was calculated, so the layer may block more than this shows."]}}}, "comparison": {"about": "These are calculated steps on ideal slabs, and no forecast of whether or where a film grows, even where the methods agree. A rule that we built on such steps called 22 of 50 published cases of selective deposition rightly (44%), where always saying “no selectivity” gets 25. What follows comes from the same states as the rates above. The precursor's uptake is how often an empty site gains it for at least a second. Where the bound molecule stays that long, every collision is assumed to count, less any that a calculated saddle before that state turns back. Otherwise it's the collisions times the chance of its likeliest reaction that leaves its central atom there. It has a range where a product can fall back or carry that atom off, or where the whole molecule, if it ignored its neighbours, would fill most sites but leaves within a second, as the further step that uses that state up takes a second or no time. Where r²SCAN+rVV10 has a by-product leave within that second, its calculated exit is the further step, and gives no range. By our own criterion the inhibitor stays where a lone molecule takes the layer's form within 100 s at 100 Pa, and then can't return to the gas within a second. A form that loses an H to a metal, or an acidic one to a bare metallic nitride's N or a metal's adsorbed O (whose hop to the metal is assumed), stays instead unless it's over 0.2 eV uphill in free energy, with that H adsorbed or gone as H₂ at 0.1 Pa, and always where we lack the H's energy. The layer is then taken to be complete, unless heat removes one of its molecules, or takes one over the top of a scission on a metal (other than a β hydrogen's), within a second, which may only thin it, and the precursor then has no rate. Nor has it where a form that wouldn't last crosses such a top, or loses one of two fragments other than H, sooner than it returns to the gas. Otherwise, where no form stays the surface is taken to be clean, though a few molecules may still break there, and where only another form does, whose layer wasn't calculated, the precursor has no rate. A layer is full by our own cut-off on what a further molecule gains, and a missing molecule's site is as it was before the inhibitor came. Further bonds, cross-links and reactions of a molecule's leftover ligands are left out, and only a few sorts of loss were searched. A form that has given off a by-product is assumed not to return, though on a hydroxylated oxide it might, by taking a neighbouring OH's proton.", "the_inhibitor's_fate": {"TiSi₂(001)": {"r²SCAN+rVV10": ["stays but may not fill its layer", "stays but may not fill its layer", "thins or decomposes"], "rev-vdW-DF2": ["stays but may not fill its layer", "stays but may not fill its layer", "thins or decomposes"], "optB88-vdW": ["stays", "stays but may not fill its layer", "thins or decomposes"]}, "SiO₂": {"r²SCAN+rVV10": ["reacts too slowly to stay", "reacts too slowly to stay", "reacts too slowly to stay"], "rev-vdW-DF2": ["reacts too slowly to stay", "reacts too slowly to stay", "reacts too slowly to stay"], "optB88-vdW": ["reacts too slowly to stay", "reacts too slowly to stay", "reacts too slowly to stay"], "HSE06-D3(BJ)": ["reacts too slowly to stay", "reacts too slowly to stay", "reacts too slowly to stay"], "ωB97M-V": ["reacts too slowly to stay", "reacts too slowly to stay", "reacts too slowly to stay"]}}, "log10_of_the_precursor's_uptake_on_TiSi₂(001)_over_that_on_SiO₂": {"without the inhibitor": {"r²SCAN+rVV10": [7.6, 8.0, "7.0 to 9.6"], "rev-vdW-DF2": [8.5, "7.9 to 9.6", "7.5 to 11.0"], "optB88-vdW": [4.5, "4.7 to 6.4", "4.8 to 8.3"], "spread": [4.0, 3.3, 2.7]}}, "at_250_C": {"the inhibitor": "By r²SCAN+rVV10, on TiSi₂(001) the inhibitor stays but may not fill its layer, and on SiO₂ it reacts too slowly to stay. On TiSi₂(001) heat breaks up a better-held molecule of the layer in very roughly 10^1 s (C₄H₇O* → C₃H₇* + CO*, +1.3 eV), though its fragments lie so high, where its path ended, that they would nearly always rejoin. What that leaves can differ from the calculated gap. On TiSi₂(001) the full layer's free energy is about 0.5 eV a cell above that of 5 of its 6 molecules, so it may not fill. On TiSi₂(001) no rate is given for the layer's loss by H₂.", "without the inhibitor": "By r²SCAN+rVV10, on TiSi₂(001) the precursor binds by 3.0 eV and stays, and is assumed to be taken up at every collision, which is an upper limit, as any barrier on its way in is left out. On SiO₂ the precursor is taken up by reacting (O–H* + Ru(tmm)(CO)₃ → O–Ru(CO)₃(tmm·H)*), at about 10^-4 s⁻¹. Its calculated uptake is at least tenfold faster on TiSi₂(001) by all 3 methods."}}}